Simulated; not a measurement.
{"material": "TiPt₃ on InAs(001)", "family": "metallic compounds on III–V and II–VI semiconductors", "design": {"semiconductor": "InAs", "face": "(001)", "contact": "TiPt3"}, "name": "TiPt₃ on InAs(001)", "semiconductor": "InAs", "semiconductor_face": "(001)", "contact": "TiPt3", "contact_structure": "relaxed from COD 1539263", "contact_space_group": "Pm-3m", "spin": "none, so any magnetic order is left out", "terminating_element": null, "segregated_element": null, "method": "Periodic cells of alternating semiconductor and contact, each with two interfaces and its own orientation of the contact, which takes the strain. The learned potential PET-MAD chose each cell's endings and arrangement. Our DFT code then relaxed all but the semiconductor's middle in r²SCAN (PAW, 480 eV). A barrier joins r²SCAN's Fermi level to the bulk's HSE06 band edges through the electrostatic potential in that middle, with spin–orbit coupling in the valence edge. It and the interface energy are means of the cell's two interfaces. The interface energy is against the bulk semiconductor and the strained contact, whose strain energy is the learned potential's, at the chemical potentials given, which are in the middle of any range that is left free, and against the pure element for any added atoms. That with no reservoir has each cell at the potentials that favour it least, of those that the two crystals allow. A relaxation has settled once its forces are under 0.12 eV/Å and the next step promises under 0.03 eV, or once they are under 0.35 eV/Å and two steps have gained under 0.03 eV.", "check_against_measurements": {"summary": "This method failed its comparison with measurements on such contacts. Against 47 published barriers of cleanly laid contacts on III–V crystals, nearly all pure metals and two on an antimony-covered face, it was 0.30 eV off (root mean square), and 0.19 eV too low on average. The difference between two contacts on one crystal was 0.22 eV off, which is worse than the 0.17 eV of predicting none, though the difference between two semiconductors under one metal did beat that. These compounds, the ordered alloys and interface energies are unchecked. So these values are this method's, and aren't known to be a real contact's.", "properties": {}}, "notes": ["with one cell, the barrier is that of the arrangement found, and another search could give a different one", "arsenic's chemical potential is against its layers as r²SCAN relaxed them, which lie much further apart than in grey arsenic", "every interface is clean and at 0 K; the search lets the outer 3 to 4 Å of each crystal mix, which for a reactive metal can take up most or all of the contact, as that may be only 11 Å thick", "the search is short and can miss the lowest arrangement, and the barriers have no image lowering or band bending", "the k-mesh is shifted to leave out the zone's centre, so states at a band's very edge aren't sampled; a negative barrier means that the Fermi level lies in the band, and its size is rough", "VASP supplied the band edges' small steps from the k-mesh to the true extrema, and the spin–orbit shift"], "caution": "Some of these results are doubtful; see the notes after them.", "electron_barrier_eV": -0.26, "hole_barrier_eV": 0.51, "hse06_band_gap_eV": 0.25, "interface_energy_J_per_m2": 0.6, "interface_energy_with_no_reservoir_J_per_m2": 1.42, "values_are": "means over the cells", "cells_without_a_result": 0, "barrier_standard_error_eV": 0.14, "barrier_standard_error_is": "from the 0.14 eV by which such a contact's cells usually scatter", "chemical_potentials_against_the_elements_eV": {"In": -0.39, "As": -0.39, "Ti": -1.84, "Pt": -0.61}, "cells": [{"contact_face": "(100)", "contact_strains_percent": [-1.5, -1.5], "area_angstrom2": 74.6, "formula": "As30In34Pt55Ti15", "electron_barrier_eV": -0.26, "hole_barrier_eV": 0.51, "interface_energy_J_per_m2": 0.6, "k_mesh": [4, 4, 1], "largest_force_eV_per_angstrom": 0.042, "relaxation_settled": true, "thickest_mixed_layer_angstrom": 0.0, "contact_atoms": 70, "contact_atoms_over_3.6_angstrom_from_the_semiconductors": 49, "structure_from_the_learned_potential": {"lattice_angstrom": [[8.638, 0.0, 0.0], [0.0, 8.638, 0.0], [1.458, -0.805, 38.17]], "species": ["Pt", "Pt", "Pt", "Pt", "Pt", "Ti", "Ti", "Ti", "Ti", "Ti", "Pt", "Pt", "Pt", "Pt", "Pt", "Pt", "Pt", "Pt", "Pt", "Pt", "As", "In", "In", "In", "In", "In", "As", "As", "As", "As", "In", "In", "In", "In", "As", "As", "As", "As", "In", "In", "In", "In", "As", "As", "As", "As", "In", "In", "In", "In", "As", "As", "As", "As", "In", "In", "In", "In", "As", "As", "As", "As", "In", "In", "In", "In", "As", "As", "As", "As", "In", "In", "In", "In", "As", "As", "As", "As", "In", "In", "In", "In", "In", "As", "Pt", "Pt", "Pt", "Pt", "Pt", "Pt", "Pt", "Pt", "Pt", "Pt", "Ti", "Ti", "Ti", "Ti", "Ti", "Pt", "Pt", "Pt", "Pt", "Pt", "Pt", "Pt", "Pt", "Pt", "Pt", "Pt", "Pt", "Pt", "Pt", "Pt", "Ti", "Ti", "Ti", "Ti", "Ti", "Pt", "Pt", "Pt", "Pt", "Pt", "Pt", "Pt", "Pt", "Pt", "Pt", "Pt", "Pt", "Pt", "Pt", "Pt"], "cartesian_positions_angstrom": [[4.458, 5.711, -15.934], [2.778, 0.487, -15.927], [6.188, 2.259, -15.929], [0.973, 4.017, -15.9], [7.931, 7.356, -15.9], [3.617, 3.106, -15.822], [0.125, 1.338, -15.802], [5.336, 8.299, -15.793], [1.851, 6.568, -15.759], [7.07, 4.828, -15.766], [1.875, 2.225, -14.061], [7.088, 0.468, -13.986], [2.712, 4.828, -13.94], [6.185, 6.556, -13.956], [1.011, 8.266, -13.928], [5.315, 3.951, -13.924], [7.891, 3.068, -13.923], [4.529, 1.386, -13.913], [3.588, 7.441, -13.842], [0.127, 5.705, -13.637], [4.47, 5.663, -12.349], [2.837, 0.898, -11.987], [0.98, 3.553, -11.965], [6.313, 2.165, -11.833], [1.708, 6.614, -11.539], [7.16, 6.503, -11.45], [6.519, 0.059, -10.081], [6.557, 4.237, -10.043], [2.047, 4.497, -9.833], [2.196, 8.55, -9.749], [4.391, 4.245, -8.503], [4.456, 8.529, -8.378], [8.548, 0.122, -8.396], [8.556, 4.368, -8.306], [4.335, 6.371, -6.893], [4.333, 2.109, -6.922], [-0.02, 6.574, -6.878], [-0.003, 2.208, -6.833], [6.478, 2.16, -5.344], [6.478, 6.478, -5.344], [2.16, 2.16, -5.344], [2.16, 6.478, -5.344], [6.478, 4.319, -3.818], [6.478, 0.0, -3.818], [2.16, 4.319, -3.818], [2.16, 0.0, -3.818], [0.0, 0.0, -2.29], [0.0, 4.319, -2.29], [4.319, 0.0, -2.29], [4.319, 4.319, -2.29], [0.0, 2.16, -0.764], [0.0, 6.478, -0.764], [4.319, 2.16, -0.764], [4.319, 6.478, -0.764], [2.16, 6.478, 0.764], [2.16, 2.16, 0.764], [6.478, 6.478, 0.764], [6.478, 2.16, 0.764], [2.16, 0.0, 2.29], [2.16, 4.319, 2.29], [6.478, 0.0, 2.29], [6.478, 4.319, 2.29], [4.319, 4.319, 3.818], [4.319, 0.0, 3.818], [0.0, 4.319, 3.818], [0.0, 0.0, 3.818], [4.319, 6.478, 5.344], [4.319, 2.16, 5.344], [0.0, 6.478, 5.344], [0.0, 2.16, 5.344], [6.442, 2.071, 6.849], [6.502, 6.619, 6.855], [2.172, 2.084, 6.816], [2.164, 6.549, 6.916], [6.531, 4.355, 8.221], [1.954, 4.224, 8.304], [2.219, 0.047, 8.501], [6.396, 0.048, 8.548], [8.598, 0.665, 9.913], [8.467, 3.88, 10.004], [4.275, 8.456, 10.3], [2.877, 3.138, 10.436], [5.532, 4.981, 10.457], [0.774, 6.62, 10.823], [0.727, 2.281, 12.087], [7.631, 5.74, 12.316], [5.05, 6.681, 12.377], [3.365, 1.404, 12.388], [2.485, 7.466, 12.397], [6.807, 3.165, 12.404], [8.516, 8.339, 12.424], [1.605, 4.863, 12.416], [5.966, 0.604, 12.46], [4.208, 4.026, 12.536], [1.604, 0.583, 14.236], [8.503, 3.999, 14.231], [6.77, 7.486, 14.264], [5.094, 2.272, 14.273], [3.327, 5.769, 14.297], [7.718, 1.444, 14.37], [2.412, 3.117, 14.371], [4.173, 8.338, 14.399], [5.944, 4.93, 14.398], [0.722, 6.611, 14.406], [2.464, 7.485, 16.359], [7.657, 5.746, 16.36], [4.19, 4.02, 16.336], [0.74, 2.296, 16.359], [5.93, 0.569, 16.342], [3.334, 1.435, 16.357], [8.512, 8.344, 16.358], [5.058, 6.617, 16.359], [1.608, 4.884, 16.343], [6.782, 3.157, 16.342], [1.602, 0.571, 18.326], [6.79, 7.471, 18.321], [3.328, 5.748, 18.311], [8.515, 4.024, 18.32], [5.054, 2.298, 18.324], [4.196, 8.345, 18.324], [0.745, 6.616, 18.322], [5.921, 4.881, 18.318], [2.468, 3.162, 18.321], [7.648, 1.431, 18.322], [2.468, 7.482, 20.299], [7.651, 5.754, 20.282], [4.194, 4.019, 20.292], [0.744, 2.293, 20.289], [5.924, 0.57, 20.283], [3.328, 1.439, 20.302], [8.515, 8.335, 20.297], [5.054, 6.609, 20.279], [1.604, 4.889, 20.285], [6.792, 3.165, 20.283]]}, "structure_relaxed_in_r2scan": {"lattice_angstrom": [[8.638, 0.0, 0.0], [0.0, 8.638, 0.0], [1.467, -0.819, 38.2]], "species": ["Pt", "Pt", "Pt", "Pt", "Pt", "Ti", "Ti", "Ti", "Ti", "Ti", "Pt", "Pt", "Pt", "Pt", "Pt", "Pt", "Pt", "Pt", "Pt", "Pt", "As", "In", "In", "In", "In", "In", "As", "As", "As", "As", "In", "In", "In", "In", "As", "As", "As", "As", "In", "In", "In", "In", "As", "As", "As", "As", "In", "In", "In", "In", "As", "As", "As", "As", "In", "In", "In", "In", "As", "As", "As", "As", "In", "In", "In", "In", "As", "As", "As", "As", "In", "In", "In", "In", "As", "As", "As", "As", "In", "In", "In", "In", "In", "As", "Pt", "Pt", "Pt", "Pt", "Pt", "Pt", "Pt", "Pt", "Pt", "Pt", "Ti", "Ti", "Ti", "Ti", "Ti", "Pt", "Pt", "Pt", "Pt", "Pt", "Pt", "Pt", "Pt", "Pt", "Pt", "Pt", "Pt", "Pt", "Pt", "Pt", "Ti", "Ti", "Ti", "Ti", "Ti", "Pt", "Pt", "Pt", "Pt", "Pt", "Pt", "Pt", "Pt", "Pt", "Pt", "Pt", "Pt", "Pt", "Pt", "Pt"], "cartesian_positions_angstrom": [[4.452, 5.724, -15.961], [2.767, 0.489, -15.936], [6.172, 2.269, -15.948], [0.956, 4.042, -15.913], [7.928, 7.362, -15.908], [3.603, 3.109, -15.847], [0.121, 1.348, -15.79], [5.335, 8.31, -15.798], [1.847, 6.587, -15.782], [7.055, 4.836, -15.797], [1.87, 2.248, -14.065], [7.086, 0.475, -13.982], [2.706, 4.835, -13.966], [6.169, 6.565, -13.966], [1.003, 8.283, -13.917], [5.31, 3.969, -13.968], [7.888, 3.086, -13.946], [4.513, 1.389, -13.934], [3.584, 7.432, -13.873], [0.122, 5.704, -13.629], [4.463, 5.644, -12.361], [2.822, 0.894, -12.012], [0.954, 3.545, -11.966], [6.288, 2.168, -11.91], [1.748, 6.61, -11.577], [7.147, 6.528, -11.488], [6.546, 0.089, -10.085], [6.548, 4.252, -10.048], [2.044, 4.506, -9.827], [2.211, 8.538, -9.75], [4.397, 4.234, -8.504], [4.483, 8.511, -8.393], [8.561, 0.128, -8.401], [8.544, 4.367, -8.315], [4.334, 6.364, -6.881], [4.33, 2.099, -6.912], [-0.019, 6.574, -6.867], [0.002, 2.211, -6.822], [6.478, 2.16, -5.344], [6.478, 6.478, -5.344], [2.16, 2.16, -5.344], [2.16, 6.478, -5.344], [6.478, 4.319, -3.818], [6.478, 0.0, -3.818], [2.16, 4.319, -3.818], [2.16, 0.0, -3.818], [0.0, 0.0, -2.29], [0.0, 4.319, -2.29], [4.319, 0.0, -2.29], [4.319, 4.319, -2.29], [0.0, 2.16, -0.764], [0.0, 6.478, -0.764], [4.319, 2.16, -0.764], [4.319, 6.478, -0.764], [2.16, 6.478, 0.764], [2.16, 2.16, 0.764], [6.478, 6.478, 0.764], [6.478, 2.16, 0.764], [2.16, 0.0, 2.29], [2.16, 4.319, 2.29], [6.478, 0.0, 2.29], [6.478, 4.319, 2.29], [4.319, 4.319, 3.818], [4.319, 0.0, 3.818], [0.0, 4.319, 3.818], [0.0, 0.0, 3.818], [4.319, 6.478, 5.344], [4.319, 2.16, 5.344], [0.0, 6.478, 5.344], [0.0, 2.16, 5.344], [6.438, 2.079, 6.862], [6.51, 6.642, 6.875], [2.173, 2.067, 6.83], [2.165, 6.552, 6.924], [6.546, 4.37, 8.221], [1.951, 4.218, 8.301], [2.209, 0.038, 8.513], [6.373, 0.072, 8.557], [8.581, 0.657, 9.949], [8.477, 3.909, 10.04], [4.281, 8.441, 10.376], [2.897, 3.118, 10.438], [5.551, 4.97, 10.484], [0.798, 6.616, 10.83], [0.737, 2.277, 12.091], [7.646, 5.741, 12.341], [5.052, 6.668, 12.398], [3.354, 1.405, 12.411], [2.472, 7.466, 12.435], [6.798, 3.159, 12.384], [8.514, 8.326, 12.432], [1.606, 4.86, 12.433], [5.966, 0.606, 12.448], [4.194, 4.024, 12.537], [1.606, 0.574, 14.264], [8.491, 4.003, 14.248], [6.77, 7.492, 14.264], [5.093, 2.275, 14.257], [3.332, 5.76, 14.314], [7.718, 1.447, 14.372], [2.399, 3.112, 14.378], [4.173, 8.328, 14.413], [5.952, 4.926, 14.402], [0.718, 6.608, 14.426], [2.457, 7.482, 16.373], [7.656, 5.74, 16.372], [4.188, 4.022, 16.339], [0.735, 2.296, 16.371], [5.928, 0.568, 16.35], [3.329, 1.433, 16.363], [8.51, 8.342, 16.374], [5.057, 6.617, 16.373], [1.608, 4.881, 16.353], [6.782, 3.153, 16.341], [1.601, 0.57, 18.335], [6.789, 7.476, 18.332], [3.328, 5.747, 18.326], [8.514, 4.021, 18.332], [5.054, 2.295, 18.334], [4.19, 8.347, 18.336], [0.744, 6.615, 18.335], [5.915, 4.879, 18.323], [2.471, 3.154, 18.332], [7.647, 1.433, 18.333], [2.464, 7.48, 20.322], [7.649, 5.752, 20.289], [4.192, 4.016, 20.306], [0.743, 2.295, 20.306], [5.924, 0.567, 20.293], [3.332, 1.435, 20.324], [8.514, 8.333, 20.316], [5.049, 6.606, 20.29], [1.605, 4.887, 20.294], [6.792, 3.168, 20.29]]}}], "notes_on_the_results": {"notes": ["at electron barriers under 0.11 eV the Fermi level is inside r²SCAN's own conduction band, whose electrons may hold the barrier up", "the search could add or remove atoms at the chemical potentials given, as if from a reservoir, and the interface energy includes what that gained; had the two crystals been their only source, with pure elements left over, the same cells would give 1.42 J/m², or less if those elements reacted in turn"]}, "run_times": ["structure search with the learned potential PET-MAD (134 atoms): 827 s on 16 vCPUs (AMD EPYC).", "r²SCAN relaxation in our DFT code (134 atoms): 215 s on 16 vCPUs (AMD EPYC).", "r²SCAN single point in our DFT code (134 atoms): 360 s on 60 vCPUs (AMD EPYC)."]}